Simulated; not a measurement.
{"title": "The residual resistivity of amorphous W60Si15N25", "composition, at.%": {"W": 60.0, "Si": 15.0, "N": 25.0}, "series": ["The residual resistivity of amorphous W–Si–N with W:Si about 4:1", "The residual resistivity of amorphous W–Si–N with about 25 at.% N"], "method": "The Kubo–Greenwood formula, summed by our own script on the levels and velocities of plane-wave PAW DFT in VASP 6.6.1, in r²SCAN, PBEsol and LDA, all on structures that PBEsol relaxed at 520 eV on 2×2×2 k-points. Each method has one self-consistent run on each cell, on 8 other inequivalent k-points, at 400 eV, with a Gaussian smearing of 0.1 eV and the PBE PAW datasets N, Si and W. The runs have no spin, and no moments were tried. A periodic cell conducts perfectly by itself, so each one's conductivity, as a mean over directions, was summed with an added scattering rate η of 0.1 to 0.5 eV (a Lorentzian's half width), and fitted to 1/(ρ + aη) + cη. The result is the cells' mean ρ, and the extrapolation is our own. The atoms are at rest, so it leaves out phonons, as well as grain boundaries, surfaces, spin–orbit coupling and localisation beyond the cell.", "structures found by": "Three glasses of 140 atoms in a cube were quenched on the learned potential PET-MAD-XS, which has no spin, with every mass set to 40 u. Each random packing was held at 4200 K for 4 ps, cooled to 1260 K at a fixed volume, in 20 ps, and then further at zero pressure. The learned potential PET-MAD relaxed its atoms, and PBEsol then relaxed those and its volume. That is a far faster quench than any real one, and a deposited film may be less dense, differently ordered, partly crystalline or of several phases.", "our tests": "We haven't tested the size of the glass's cell, or the speed of its quench.", "lab check": "This method missed its lab check on glasses. r²SCAN (or PBEsol, for one with moments) was off by a factor of 1.5 on average, where our limit for passing is 1.35, against the measured resistivities of 14 amorphous alloys of transition metals with Si, Al or N. It was too low for 12 of them, and sevenfold too low for the richest in Si. It also put two of Ti with Si in the wrong order, among three pairs that differ only in composition. All were of two elements, only one had N, and none had Cu, Ru, Rh, Ir, B, C, O or two transition metals.", "doubts": ["Some of these results are doubtful; see the notes after them."], "results": {"r²SCAN": {"the residual resistivity, in µΩ·cm": 191, "the same from each cell alone, µΩ·cm": [206, 192, 176], "the same from η of 0.2 to 0.6 eV, µΩ·cm": 189, "states at the Fermi level, per eV and atom": 0.43}, "PBEsol": {"the residual resistivity, in µΩ·cm": 183, "the same from each cell alone, µΩ·cm": [197, 182, 169], "the same from η of 0.2 to 0.6 eV, µΩ·cm": 181, "states at the Fermi level, per eV and atom": 0.47}, "LDA": {"the residual resistivity, in µΩ·cm": 181, "the same from each cell alone, µΩ·cm": [196, 180, 168], "the same from η of 0.2 to 0.6 eV, µΩ·cm": 179, "states at the Fermi level, per eV and atom": 0.47}}, "the methods' range, as % of their mean": 5, "each element's rough share of the states at the Fermi level within the atoms' spheres, in r²SCAN, %": {"W": 92, "Si": 2, "N": 5}, "the relaxed cells, in PBEsol": {"density, g/cm³": 14.9, "shortest and typical distance from an atom of the first element to the nearest of the second, Å": {"Si–Si": [2.39, 2.71], "Si–N": [1.79, 2.85], "Si–W": [2.36, 2.49], "N–N": [2.38, 2.6], "N–W": [1.9, 2.01], "W–W": [2.52, 2.68]}}, "the first cell": {"vectors, Å": [[12.264, 0.0, 0.0], [0.0, 12.264, 0.0], [0.0, 0.0, 12.264]], "atoms, Å": [["N", 6.8, 4.95, 9.65], ["N", 4.89, 12.07, 2.48], ["N", 0.93, 8.87, 5.78], ["N", 10.85, 7.66, 6.24], ["N", 12.16, 7.83, 3.62], ["N", 5.08, 12.18, 11.58], ["N", 7.12, 8.24, 4.81], ["N", 8.92, 12.09, 9.33], ["N", 10.36, 7.52, 0.05], ["N", 5.99, 7.57, 8.55], ["N", 8.2, 9.81, 2.04], ["N", 1.2, 8.57, 10.55], ["N", 5.75, 2.42, 2.64], ["N", 10.93, 11.6, 4.13], ["N", 11.98, 10.0, 2.44], ["N", 7.83, 7.42, 11.7], ["N", 6.9, 2.03, 11.8], ["N", 1.66, 12.14, 1.09], ["N", 8.44, 1.41, 1.97], ["N", 4.32, 9.67, 2.69], ["N", 6.23, 4.37, 0.63], ["N", 2.88, 10.53, 4.37], ["N", 4.71, 7.65, 5.22], ["N", 12.18, 1.64, 1.23], ["N", 8.2, 0.64, 4.71], ["N", 5.15, 9.79, 0.28], ["N", 4.65, 0.31, 5.45], ["N", 6.25, 2.33, 5.25], ["N", 6.01, 10.01, 9.68], ["N", 0.86, 3.62, 10.33], ["N", 3.06, 9.87, 8.94], ["N", 11.07, 1.94, 4.78], ["N", 4.94, 7.69, 10.96], ["N", 9.79, 8.78, 4.29], ["N", 4.86, 9.66, 7.16], ["Si", 2.16, 1.19, 6.57], ["Si", 10.09, 2.39, 10.33], ["Si", 1.65, 1.12, 4.1], ["Si", 9.8, 3.78, 2.2], ["Si", 6.27, 3.36, 8.8], ["Si", 5.64, 0.79, 8.48], ["Si", 3.75, 5.52, 2.57], ["Si", 0.24, 5.25, 7.35], ["Si", 7.69, 11.26, 4.07], ["Si", 11.33, 1.64, 8.11], ["Si", 8.93, 5.48, 5.97], ["Si", 3.39, 9.71, 12.2], ["Si", 10.68, 11.13, 0.2], ["Si", 1.44, 7.07, 5.91], ["Si", 11.67, 9.76, 8.76], ["Si", 8.88, 8.59, 8.42], ["Si", 0.06, 5.0, 4.71], ["Si", 4.39, 4.17, 11.19], ["Si", 0.97, 0.8, 10.6], ["Si", 2.72, 3.91, 6.31], ["Si", 8.64, 10.44, 6.45], ["W", 6.67, 0.32, 6.14], ["W", 6.17, 8.06, 0.48], ["W", 4.87, 11.01, 4.24], ["W", 11.78, 6.09, 12.0], ["W", 9.57, 7.01, 10.35], ["W", 12.24, 3.2, 12.14], ["W", 11.99, 2.63, 2.98], ["W", 1.65, 10.88, 5.85], ["W", 1.25, 3.11, 8.34], ["W", 2.23, 3.8, 3.7], ["W", 4.58, 7.69, 7.2], ["W", 10.34, 6.5, 7.86], ["W", 8.02, 4.95, 3.61], ["W", 5.05, 4.81, 6.98], ["W", 11.5, 4.67, 9.79], ["W", 6.68, 10.78, 11.49], ["W", 10.25, 11.65, 7.73], ["W", 6.47, 6.34, 5.3], ["W", 3.98, 11.45, 7.08], ["W", 7.39, 3.53, 6.42], ["W", 9.69, 4.27, 11.89], ["W", 2.07, 5.33, 10.48], ["W", 3.63, 5.99, 5.08], ["W", 1.84, 4.77, 0.99], ["W", 2.03, 1.84, 1.55], ["W", 5.56, 8.24, 3.48], ["W", 10.28, 3.8, 7.43], ["W", 3.77, 3.56, 8.85], ["W", 9.39, 1.42, 6.21], ["W", 4.11, 6.31, 0.07], ["W", 8.71, 4.37, 9.38], ["W", 2.59, 6.19, 7.96], ["W", 2.45, 2.65, 11.23], ["W", 3.06, 0.09, 11.88], ["W", 2.91, 11.3, 2.47], ["W", 1.64, 7.59, 0.09], ["W", 0.77, 12.01, 8.22], ["W", 5.19, 1.81, 10.76], ["W", 10.96, 0.06, 10.24], ["W", 9.18, 6.18, 1.43], ["W", 8.17, 0.66, 11.11], ["W", 3.23, 7.96, 2.06], ["W", 11.6, 8.92, 11.25], ["W", 11.83, 5.13, 2.17], ["W", 1.59, 10.61, 10.27], ["W", 10.51, 6.82, 4.19], ["W", 7.28, 11.14, 8.59], ["W", 3.02, 0.93, 9.01], ["W", 7.22, 5.56, 11.58], ["W", 8.19, 8.02, 3.01], ["W", 6.37, 9.76, 5.98], ["W", 7.36, 6.29, 7.93], ["W", 1.02, 10.19, 0.86], ["W", 11.22, 9.52, 5.63], ["W", 5.86, 0.8, 0.96], ["W", 9.88, 0.92, 3.39], ["W", 10.07, 3.71, 4.71], ["W", 11.88, 0.18, 5.63], ["W", 9.32, 10.2, 10.29], ["W", 1.73, 9.09, 7.76], ["W", 7.54, 2.39, 3.69], ["W", 0.0, 12.14, 2.45], ["W", 4.01, 1.51, 3.36], ["W", 10.18, 1.42, 0.75], ["W", 3.1, 8.08, 10.11], ["W", 4.45, 3.45, 1.29], ["W", 5.23, 3.87, 4.2], ["W", 7.73, 3.17, 1.0], ["W", 0.34, 2.87, 5.83], ["W", 6.98, 8.35, 10.07], ["W", 10.02, 10.28, 2.93], ["W", 5.06, 6.04, 9.62], ["W", 1.16, 9.41, 3.72], ["W", 1.46, 6.59, 3.36], ["W", 8.19, 1.73, 8.48], ["W", 0.24, 7.14, 9.4], ["W", 6.15, 10.35, 1.95], ["W", 11.51, 8.05, 1.72], ["W", 8.91, 8.92, 0.35], ["W", 4.6, 2.05, 6.46], ["W", 4.32, 11.05, 9.88], ["W", 8.36, 11.74, 1.34], ["W", 8.79, 7.97, 6.02], ["W", 6.23, 5.87, 2.05]]}, "notes_on_the_results": {"doubts": ["Its Si atoms have on average 0.2 N within 2.2 Å. So fast a quench keeps much of the melt's chemical order, and a real film may have more such bonds, and another resistivity."]}, "run_times": ["melting and quenching, on the learned potential PET-MAD-XS, 3 runs (140 atoms): 1,206 to 1,231 s each on 4 vCPUs (AMD EPYC).", "relaxations with the learned potential PET-MAD, and not DFT, 3 runs (140 atoms): 31 to 41 s each on 4 vCPUs (AMD EPYC).", "PBEsol relaxation, in VASP, 8 runs (140 atoms): 303 to 3,432 s each on 32 vCPUs (AMD EPYC, Intel Xeon).", "r²SCAN single point with optical matrix elements, in VASP, 3 runs (140 atoms): 547 to 766 s each on 32 vCPUs (AMD EPYC, Intel Xeon).", "PBEsol single point with optical matrix elements, in VASP, 3 runs (140 atoms): 515 to 820 s each on 32 vCPUs (AMD EPYC, Intel Xeon).", "LDA single point with optical matrix elements, in VASP, 3 runs (140 atoms): 451 to 799 s each on 32 vCPUs (AMD EPYC, Intel Xeon)."]}